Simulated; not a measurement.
{"formula": "K2NaPaBr8", "space_group": "P2/m", "property": "band gap", "method": {"name": "HSE06, without phonons or spin–orbit coupling, but for the values that name the coupling", "program": "dft", "known_error": "In our three tests on gaps that end in an empty f level, HSE06 without spin–orbit coupling lay 0 to 1.1 eV above the measured optical gap."}, "notes": ["The change that spin–orbit coupling makes to the gap is from HSE06 made self-consistent with it.", "Coordinates of k are in the reciprocal axes of the conventional cell.", "The remaining notes are on the crystal's structure and ground state.", "Few compounds of Pa have been made, so a missing competing phase is likelier than usual."], "structure": {"cell": {"a": 6.435, "b": 9.164, "c": 7.613, "beta": 91.19}, "sites": [["K", "2i", 0, 0.2317, 0], ["Na", "1g", 0.5, 0, 0.5], ["Pa", "1h", 0.5, 0.5, 0.5], ["Br", "2m", 0.2445, 0, 0.2136], ["Br", "2n", 0.2754, 0.5, 0.1915], ["Br", "4o", 0.2537, 0.2888, 0.6296]], "relaxed_in": "r²SCAN+rVV10", "starting_structure": "a calculated one from the Alexandria database"}, "values": {"band_gap_eV": 2.24, "gap_type": "direct", "valence_top_at": "zone-boundary point k = (0.5, 0.5, −0.5)", "conduction_bottom_at": "zone-boundary point k = (0.5, 0.5, −0.5)", "least_direct_gap_eV": 2.24, "band_gap_with_spin_orbit_eV": 2.0, "gap_type_with_spin_orbit": "indirect, but nearly direct", "least_direct_gap_with_spin_orbit_eV": 2.02}, "ground_state": {"method": "r²SCAN+rVV10", "program": "dft", "energy_above_hull_meV_per_atom": 81, "band_gap_eV": 1.06, "band_gap_with_spin_orbit_eV": 0.87, "magnetic_order": "none"}, "notes_on_the_results": {"notes": ["The conduction bands are as low at the zone-boundary point k = (0.5, 0, −0.5), to within 0.01 eV."]}, "run_times": {"this_property": ["HSE06 single point with band energies (12 atoms, 45 k-points, bands at 7 k-points): 1.7 min on 32 vCPUs (AMD EPYC).", "HSE06 single point with band energies (12 atoms, 12 k-points, bands at 2 k-points): 53 s on 16 vCPUs (AMD EPYC).", "HSE06+SOC single point with band energies (12 atoms, 12 k-points, bands at 2 k-points): 6.4 min on 16 vCPUs (AMD EPYC).", "Together these used 2.9 vCPU-hours."]}}